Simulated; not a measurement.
{"formula": "CoNi2Cu", "space_group": "Pmmm", "property": "band gap", "method": {"name": "HSE06, without phonons or spin–orbit coupling", "program": "dft", "known_error": "In our tests HSE06 closed several narrow gaps, of up to 0.3 eV, and an optical one of 0.75 eV. A zero can also be false where the real crystal has a lower symmetry."}, "notes": ["The remaining notes are on the crystal's structure and ground state.", "r²SCAN puts the magnetic metals Cr, Fe and Co too low in energy beside many of their compounds, so one that has been made can seem unstable, most of all where that element is among its competing phases.", "r²SCAN can give a metal moments that are too large, or that the real one lacks, and can choose the wrong order."], "caution": "The crystal's structure or ground state is in some doubt; see the notes after the results.", "structure": {"cell": {"a": 2.482, "b": 3.48, "c": 5.001}, "sites": [["Co", "1a", 0, 0, 0], ["Ni", "2t", 0.5, 0.5, 0.2449], ["Cu", "1c", 0, 0, 0.5]], "relaxed_in": "r²SCAN", "starting_structure": "a calculated one from the Alexandria database"}, "values": {"band_gap_eV": 0.0}, "ground_state": {"method": "r²SCAN", "program": "dft", "energy_above_hull_meV_per_atom": 55, "band_gap_eV": 0.0, "magnetic_order": "ferromagnetic"}, "notes_on_the_results": {"notes": ["Neither spin has a gap at the Fermi level in HSE06.", "The remaining notes are on the crystal's structure and ground state.", "Another structure of this formula, one from Alexandria in space group R-3m, lies 17 meV per atom below the crystal."]}, "run_times": {"this_property": ["HSE06 single point with band energies (4 atoms, 432 k-points, bands at 13 k-points, spin-polarised): 24 s on 16 vCPUs (Intel Xeon).", "HSE06 single point (4 atoms, 432 k-points, spin-polarised): 31 s on 16 vCPUs (Intel Xeon).", "Together these used 15 vCPU-minutes."]}}